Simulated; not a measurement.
{"formula": "AlAs", "space_group": "F-43m", "property": "a dopant's or impurity's charge states, levels and formation energy", "of": {"defect": "interstitial O"}, "series": ["Guests between the atoms in AlAs (F-43m)", "O between the atoms in different crystals"], "results": {"r²SCAN": {"method": {"name": "r²SCAN supercell at one k-point, searched from several starting structures in PBEsol, corrected for its size, and set against HSE06's band edges, with the energies of the states that are stable or nearly so from a larger supercell of 128 atoms", "program": "VASP 6.6.1 for the supercells and the alignment of the band edges, and our DFT code for the host's permittivities, gap in HSE06 and competing phases, with our own scripts for the search, the relaxations and the size correction", "known_error": "As it's run here, against 10 measured levels of interstitials (all in Si or Ge), this method was 0.08 eV off on average, or 7% of the gap (18% at worst), where guessing mid-gap is 27% off. Any that it didn't find in the gap (2) count as at its edge. That passed our mark. The tests of the method as it's run here weren't blind: the calculation, and our rules for which values count, were refined after results on those cases had been seen, though nothing was fitted to them. Formation energies were checked only for 8 interstitial 3d metals in Si, and were 0.43 eV (16%) from measured ones on average, and mostly too low.", "formation_energies": "They are VASP's, all raised by 0.10 eV, which is our DFT code's difference from it on single points at a charge of 0, each with its own elements. That is because VASP's PAW files here are lighter."}, "values": {"host_band_gap_in_HSE06_eV": 2.09, "stable_charges": [0, -2], "further_charges_may_be_stable": true, "transition_levels": [{"charges": "0/-2", "above_valence_band_eV": 1.05, "below_conduction_band_eV": 1.03}], "formation_energy_with_fermi_level_at_valence_band_top_eV": {"0": 3.1, "-1": 4.72, "-2": 5.2}, "formation_energy_with_fermi_level_in_mid_gap_eV": 3.1, "growth_for_these_energies": {"favours_the_defect": "most", "chemical_potentials_from_elements_at_0_K_eV": {"O": -4.68}, "in_equilibrium_with": ["elemental As", "solid Al₂O₃ from the Materials Project"]}}, "bader_charges": {"method": "Bader's partition of r²SCAN's density in our DFT code, on VASP's structures and spins, in units of e. They are usually much smaller than formal charges.", "by_the_cell's_charge": {"0": {"guest": -1.43, "nearest_neighbours": [{"element": "Al", "count": 1, "mean_charge": 2.26, "in_the_perfect_crystal": 2.11}, {"element": "As", "count": 1, "mean_charge": -0.9, "in_the_perfect_crystal": -2.11}]}, "−2": {"guest": -1.79, "nearest_neighbours": [{"element": "Al", "count": 4, "mean_charge": 2.19, "in_the_perfect_crystal": 2.11}]}}}, "second_code": {"method": "Our DFT code repeated the stable states in r²SCAN as single points on VASP's structures and spins, with its own PAW files and its own energies of the elements. It then searched each for a lower electronic state, with the spin free and the atoms held. The structures, the band edges, any change in a larger supercell and any hydrogen-like estimate are taken from the first calculation, so those aren't checked.", "levels_above_valence_band": {"(0/−2)": {"VASP_eV": 1.05, "dft_eV": 1.06, "difference_as_percent_of_the_gap": 0.5}}, "formation_energy_from_the_elements_in_mid_gap": {"VASP_eV": -1.69, "dft_eV": -1.58, "difference_as_percent": 6.1}, "search_by_charge": {"0": "It found no state more than 0.05 eV lower.", "−2": "It found no state more than 0.05 eV lower."}}}, "HSE06": {"method": {"name": "HSE06 supercell at one k-point, with the atoms relaxed from where r²SCAN left them after a search in PBEsol, and corrected for its size, with r²SCAN's changes of energy in a larger supercell of 128 atoms", "program": "Our DFT code, after the semilocal runs in VASP 6.6.1, with our own scripts for the search, the relaxations and the size correction", "known_error": "As it's run here, against 9 measured levels of interstitials (all in Si or Ge), this method was 0.13 eV off on average, or 12% of the gap (28% at worst), where guessing mid-gap is 26% off. Any that it didn't find in the gap (2) count as at its edge. That missed our pass mark, since it lacked over a fifth of the levels. It gave no value for 1 more. The tests of the method as it's run here weren't blind: the calculation, and our rules for which values count, were refined after results on those cases had been seen, though nothing was fitted to them."}, "values": {"host_band_gap_eV": 2.09, "stable_charges": [0, -2], "further_charges_may_be_stable": true, "transition_levels": [{"charges": "0/-2", "above_valence_band_eV": 1.1}]}}, "DD-RSH-CAM": {"method": {"name": "DD-RSH-CAM supercell at one k-point, with the atoms relaxed from where r²SCAN left them after a search in PBEsol, and corrected for its size, with r²SCAN's changes of energy in a larger supercell of 128 atoms", "program": "Our DFT code, after the semilocal runs in VASP 6.6.1, with our own scripts for the search, the relaxations and the size correction", "known_error": "As it's run here, against 9 measured levels of interstitials (all in Si or Ge), this method was 0.23 eV off on average, or 20% of the gap (54% at worst), and mostly too high, where guessing mid-gap is 26% off. Any that it didn't find in the gap (2) count as at its edge. That missed our pass mark, since it lacked over a fifth of the levels. It gave no value for 1 more. The tests of the method as it's run here weren't blind: the calculation, and our rules for which values count, were refined after results on those cases had been seen, though nothing was fitted to them."}, "values": {"host_band_gap_eV": 2.23, "stable_charges": [0, -2], "further_charges_may_be_stable": true, "transition_levels": [{"charges": "0/-2", "above_valence_band_eV": 1.22, "below_conduction_band_eV": 1.02}]}}}, "formation_energy_from_the_elements_in_mid_gap": {"about": "The guest comes from its element at 0 K, and any atom that it replaces returns to its own, so no compound limits their chemical potentials. The Fermi level is in the middle of HSE06's gap, and each method has its own lowest charge there. The elements have r²SCAN's structures and magnetic orders in each method, but for weak moments and moves worth under 0.05 eV, and any change that r²SCAN found in a larger supercell is added in each. Unless it's noted otherwise, the r²SCAN and rev-vdW-DF2 values are VASP's, shifted by our DFT code's difference from it on single points in r²SCAN. The HSE06 value comes from the same code and supercells as its levels, with no dispersion forces. The rev-vdW-DF2 value comes from single points in VASP on r²SCAN's structures and spins, at each charge within 0.5 eV of the lowest in r²SCAN. HSE06's and rev-vdW-DF2's formation energies haven't been checked against measurements. The charge in mid-gap is 0 in r²SCAN, 0 in HSE06, −2 in rev-vdW-DF2.", "r²SCAN": {"program": "VASP, shifted towards our DFT code", "charge": 0, "energy_eV": -1.58}, "HSE06": {"program": "our DFT code", "charge": 0, "energy_eV": -1.42, "by_charge_with_fermi_level_at_valence_band_top_eV": {"0": -1.42, "−2": 0.79}}, "rev-vdW-DF2": {"program": "VASP, shifted towards our DFT code", "charge": -2, "energy_eV": -1.78}, "agreement": {"on_the_sign": "they agree", "spread_eV": 0.36, "spread_as_percent_of_the_mean_size": 23}}, "explaining_quantities": {"about": "These are for the first supercell, and the charges that came out stable, except those whose energy is only an estimate. Each functional relaxes from the last one's structure, and stops once it's predicted to gain under 8 meV more (16 in r²SCAN, after its first step), so distances may be a few hundredths of an Å off its own minimum, or still the last one's. One k-point can split bonds that should be equal, by as much as 6% for a soft centre in a narrow gap, and so a splitting of that size doesn't show a real distortion. A guest's move off its site may be false too. Orbitals are Kohn–Sham ones at the supercell's one k-point, which misses the band edges, and count from that functional's own valence-band top with no correction for the cell's charge, so they aren't transition levels. The nearest atoms needn't all be bonded.", "host_band_edges_on_r²SCAN's_structure_with_the_mean_potentials_aligned": {"r²SCAN": {"valence_band_top_eV": 0.0, "conduction_band_bottom_eV": 1.81}, "HSE06": {"valence_band_top_eV": -0.24, "conduction_band_bottom_eV": 1.85}}, "host_static_permittivity_in_r²SCAN_principal_values": [10.2, 10.2, 10.2], "r²SCAN": {"moments_and_shares": "within VASP's atomic spheres", "by_charge": {"0": {"nearest_atoms_Å": {"Al": [1.71, 2.92], "As": [1.81, 2.89]}, "largest_move_of_a_host_atom_Å": 0.48, "the_cell's_moment_μB": 0, "highest_filled_orbital": {"eV": -0.14, "percent_on_the_guest": 1}, "lowest_empty_orbital": {"eV": 2.4, "percent_on_the_guest": 0}}, "-2": {"nearest_atoms_Å": {"Al": [1.97, 1.98, 1.99, 2.0]}, "largest_move_of_a_host_atom_Å": 0.48, "the_cell's_moment_μB": 0, "highest_filled_orbital": {"eV": 0.17, "percent_on_the_guest": 0}, "lowest_empty_orbital": {"eV": 2.38, "percent_on_the_guest": 0}}}}, "HSE06": {"moments_and_shares": "Hirshfeld's and Voronoi's, in our DFT code", "by_charge": {"0": {"nearest_atoms_Å": {"Al": [1.7, 2.95], "As": [1.78, 2.9]}, "largest_move_of_a_host_atom_Å": 0.47, "the_cell's_moment_μB": 0, "highest_filled_orbital": {"eV": -0.19, "percent_on_the_guest": 0}, "lowest_empty_orbital": {"eV": 2.71, "percent_on_the_guest": 0}}, "-2": {"nearest_atoms_Å": {"Al": [1.97, 1.98, 1.99, 2.0]}, "largest_move_of_a_host_atom_Å": 0.49, "the_cell's_moment_μB": 0, "highest_filled_orbital": {"eV": 0.11, "percent_on_the_guest": 0}, "lowest_empty_orbital": {"eV": 2.68, "percent_on_the_guest": 0}}}}, "DD-RSH-CAM": {"moments_and_shares": "Hirshfeld's and Voronoi's, in our DFT code", "by_charge": {"0": {"nearest_atoms_Å": {"Al": [1.68, 2.96], "As": [1.74, 2.9]}, "largest_move_of_a_host_atom_Å": 0.43, "the_cell's_moment_μB": 0, "highest_filled_orbital": {"eV": -0.2, "percent_on_the_guest": 0}, "lowest_empty_orbital": {"eV": 2.85, "percent_on_the_guest": 0}}, "-2": {"nearest_atoms_Å": {"Al": [1.96, 1.97, 1.98, 1.99]}, "largest_move_of_a_host_atom_Å": 0.49, "the_cell's_moment_μB": 0, "highest_filled_orbital": {"eV": 0.11, "percent_on_the_guest": 0}, "lowest_empty_orbital": {"eV": 2.82, "percent_on_the_guest": 0}}}}}, "structure": {"host": {"relaxed_in": "r²SCAN", "relaxed_by": "our DFT code", "cell": {"a": 5.679}, "sites": [["Al", "4a", 0, 0, 0], ["As", "4c", 0.25, 0.25, 0.25]], "starting_structure": "a measured one from the Crystallography Open Database"}, "defect_in_r²SCAN": {"supercell_vectors_Å": [[-8.518, 0.0, 8.518], [0.0, 8.518, 8.518], [-8.518, 8.518, 0.0]], "the_16_nearest_atoms_from_the_guest_by_charge_Å": {"0": [["Al", -0.58, 1.44, 0.74], ["As", 1.35, -0.32, -1.16], ["As", -1.94, -0.01, 2.14], ["Al", -0.29, -1.59, -2.44], ["Al", 2.63, -1.56, 0.52], ["As", -1.73, -2.83, -0.88], ["As", -1.77, 2.81, -0.88], ["Al", -3.16, -1.43, 0.56], ["As", 1.08, 2.77, 1.93], ["As", 1.06, -2.82, 1.93], ["Al", -0.37, -1.42, 3.37], ["Al", 2.5, 1.49, -2.31], ["As", -1.73, -0.05, -3.72], ["Al", -3.16, 1.36, -2.29], ["Al", -0.33, -4.28, 0.53], ["As", 3.93, -0.06, 1.95]], "-2": [["Al", 1.14, 1.15, 1.14], ["Al", -1.14, 1.15, -1.14], ["Al", 1.15, -1.15, -1.16], ["Al", -1.16, -1.15, 1.16], ["As", 0.0, -2.97, 0.0], ["As", 2.97, 0.01, -0.01], ["As", -0.01, 0.01, 2.98], ["As", -2.98, 0.0, 0.0], ["As", 0.0, 0.01, -2.98], ["As", 0.0, 2.99, 0.0], ["Al", 4.29, -1.42, 1.42], ["Al", 1.42, -1.43, 4.29], ["Al", 1.42, -4.3, 1.42], ["Al", -4.3, -1.43, -1.42], ["Al", -1.43, -4.3, -1.43], ["As", -2.74, 2.74, -2.74]]}}}, "notes": {"on all the methods": ["Charges from 0 to −2 were calculated, in a supercell of 54 atoms whose images lie 12.0 Å apart. There, at one mean-value k-point, away from Γ, VASP relaxed 39 defect structures with PBEsol, and then, with r²SCAN, the best at each charge that the defect held. A relaxation stops, often at its first step in the second functional, once it is predicted to gain under 4 meV more in the first or 8 meV in the second (16 after its first step), and that gain is counted. One that runs out of steps may have up to 50 meV left. The size correction (after Kumagai and Oba) uses a static permittivity of 10.3. Of the structures in PBEsol, 24 began from random places, at charges of 0 and −2. Where PBEsol left other forms near the best there, the lowest few were relaxed in r²SCAN too. Last, three in PBEsol began from the best structure of a nearby charge. That stage found no clearly lower state that is counted. Since the first supercell's size can decide between close structures, two more of them, at a charge of 0, were relaxed in r²SCAN in a larger one too. No clearly lower state came of that.", "No run was made at a positive charge, since the search stops where PBEsol shows no level of the defect's own for more holes, so such a state isn't ruled out.", "Only its likeliest places and some random ones were calculated, so a lower one may have been missed.", "A guest that takes a host atom's site, and leaves that atom between the others, can count as this defect too, but the search often misses such forms. The values aren't compared with those of the two as separate defects, which may cost less.", "Only the nearest neighbours are listed, so longer bonds may be left out.", "Every value leaves out spin–orbit coupling, which in r²SCAN narrows the host's gap by 0.09 eV (5%).", "The host was relaxed with its symmetry kept. On a coarser k-mesh that both codes took, VASP's gap with the supercell's PAW files differs from our DFT code's in HSE06 by +0.011 eV (+0.5%), and in DD-RSH-CAM by +0.055 eV (+2.5%). The conduction-band bottom is set by our DFT code's gap, so depths below it from VASP's cells would change by as much against VASP's own.", "DD-RSH-CAM's share of exact exchange comes from the electronic permittivity in r²SCAN, and wasn't made self-consistent. Fitted to the screening in the random-phase approximation on r²SCAN's bands, its inverse range is 1.19 Å⁻¹.", "The search can still miss a lower structure. In 91 settled defects of a random sample, twelve further random starting structures at each charge that they held lowered the least energy at some Fermi level by over 0.1 eV in 11, in r²SCAN's first supercell. The median of those falls was 0.4 eV (17% of the gap), and the largest 1.9 eV. Counting unstable charges too, 27 of 424 states fell by over 0.1 eV. This record's values include no such further random structures.", "To scale any error here, 0.1 eV is 4.8% of this crystal's gap in HSE06. The tests and other runs of ours that the methods' notes cite mostly used earlier builds of the programs."], "on r²SCAN": ["Aligned by the mean electrostatic potential, HSE06's valence-band top lies 0.24 eV below r²SCAN's, and its conduction-band bottom 0.05 eV above r²SCAN's, whose gap is 1.81 eV with the supercell's settings. Unless it is said below, a deep level stays put while those edges move, so its depth changes by that edge's shift.", "With r²SCAN, VASP also relaxed the states that are stable or nearly so in a larger supercell, of 128 atoms whose images lie 16.1 Å apart, and corrected them likewise. That changed their energies by +0.17 eV at 0, +0.04 eV at −1 and −0.14 eV at −2. The results include those changes, while the structures are the first cell's. Any other charge takes the change of the nearest one that was repeated. Counting from the valence-band top, the first cell alone gave (0/−2) at 1.21 eV. A still larger cell might move (0/−2) and the formation energy by up to as much again, either way.", "The level (0/−2) takes more than one electron at once (negative U), and there the charge −1 lies 0.57 eV higher.", "At a charge of −2, it has 4 Al at 1.97 to 2.00 Å. At a charge of 0, it has 1 Al at 1.71 Å and 1 As at 1.81 Å.", "From its element at 0 K, whatever else that would form, it costs 4.68 eV less.", "O₂ is taken as no richer than at 1000 K and 1 bar, and all else is at 0 K.", "The chemical potentials rest on energies at 0 K in r²SCAN, by our DFT code, of the elements, the host and any competing phases, each relaxed within its symmetry and searched for lower magnetic states in small cells. Those phases were picked from lists of known and predicted crystals by earlier calculations and learned potentials' estimates, so one may have been missed. Unmeasured cells that seem to be only the host with a little of the guest weren't counted."], "on HSE06": ["Our DFT code then relaxed the perfect cell and three of the defect's structures in HSE06, on the same lattice. The perfect cell's atoms hardly moved. The valence-band top is the perfect cell's highest level, moved by HSE06's step from its k-point to the true top, and the gap of 2.1 eV is HSE06's by our DFT code.", "At each structure's end our DFT code searched for a lower electronic state, with the net spin free. The atoms were held in that search, so it can miss a state that is lower only once they have moved. For the states that count it found none more than 0.03 eV lower.", "With r²SCAN, VASP also relaxed the states that are stable or nearly so in a larger supercell, of 128 atoms whose images lie 16.1 Å apart, and corrected them likewise. That changed their energies by +0.17 eV at 0, +0.04 eV at −1 and −0.14 eV at −2. HSE06 wasn't run in that cell, and its energies at those charges are given the same changes. A still larger cell might move a level by up to as much again, either way. Any other charge takes the change of the nearest one that was repeated.", "As the Fermi level rises through the gap, the defect's charge goes from 0 to −2. (0/−2) lies 1.10 eV above the valence-band top and 0.99 eV below the conduction-band bottom. It takes more than one electron at once (negative U), and there the charge −1 lies 0.48 eV higher. No positive state was found to be stable in the gap.", "Counting from the valence-band top, the study from r²SCAN's energies, in the same gap, has (0/−2) at 1.05 eV.", "At a charge of −2, it has 4 Al at 1.98 Å. At a charge of 0, it has 1 Al at 1.70 Å and 1 As at 1.78 Å.", "The defect's own relaxation in HSE06 gained 0.02 eV at 0, 0.03 eV at −1 and 0.00 eV at −2.", "The following capture's numbers are only for information, and aren't settled, since one of its two states isn't counted as stable. At a charge of −1 the defect can capture an electron from the conduction-band bottom, which frees 1.46 eV. Of that relaxation, 0.05 eV is the correction for the cell's size, mostly for the ions' polarisation beyond it. The motion and its forces are only those within the cell. By the forces that set off that motion, the phonons' mean energy is 33 meV, and so the Huang–Rhys factor is 10. That makes the band 0.25 eV wide at half its height in the cold, and 0.33 eV at 300 K. The two states' parabolas cross 0.94 eV up, which is the classical barrier to capture without light. Any error in HSE06's gap passes into these energies. This capture is at the level (−1/−2), 0.62 eV above the valence-band top and 1.46 eV below the conduction-band bottom. That isn't among the levels above, since the state at a charge of −1 misses being stable by 0.48 eV where it comes nearest. In that state, with one unpaired electron and 55% of the atoms' spin on two As, it has 4 Al at 1.93 to 1.98 Å."], "on DD-RSH-CAM": ["Our DFT code then relaxed the perfect cell and three of the defect's structures in DD-RSH-CAM, on the same lattice. The perfect cell's atoms hardly moved. The valence-band top is the perfect cell's highest level, moved by DD-RSH-CAM's step from its k-point to the true top, and the gap of 2.2 eV is DD-RSH-CAM's by our DFT code. DD-RSH-CAM's share of exact exchange falls from 100% at short range to 12% at long range, which is the inverse of the crystal's electronic permittivity, and is half way between at 0.4 Å.", "At each structure's end our DFT code searched for a lower electronic state, with the net spin free. The atoms were held in that search, so it can miss a state that is lower only once they have moved. For the states that count it found none more than 0.03 eV lower.", "With r²SCAN, VASP also relaxed the states that are stable or nearly so in a larger supercell, of 128 atoms whose images lie 16.1 Å apart, and corrected them likewise. That changed their energies by +0.17 eV at 0, +0.04 eV at −1 and −0.14 eV at −2. DD-RSH-CAM wasn't run in that cell, and its energies at those charges are given the same changes. A still larger cell might move a level by up to as much again, either way. Any other charge takes the change of the nearest one that was repeated.", "As the Fermi level rises through the gap, the defect's charge goes from 0 to −2. (0/−2) lies 1.22 eV above the valence-band top and 1.02 eV below the conduction-band bottom. It takes more than one electron at once (negative U), and there the charge −1 lies 0.46 eV higher. No positive state was found to be stable in the gap.", "Counting from the valence-band top, the study from r²SCAN's energies, in HSE06's gap of 2.1 eV, has (0/−2) at 1.05 eV. That puts (0/−2) 1.04 eV below HSE06's conduction-band bottom.", "At a charge of −2, it has 4 Al at 1.98 Å. At a charge of 0, it has 1 Al at 1.68 Å and 1 As at 1.74 Å.", "The defect's own relaxation in DD-RSH-CAM gained 0.06 eV at 0, 0.06 eV at −1 and 0.02 eV at −2.", "The following capture's numbers are only for information, and aren't settled, since one of its two states isn't counted as stable. At a charge of −1 the defect can capture an electron from the conduction-band bottom, which frees 1.47 eV. Of that relaxation, 0.05 eV is the correction for the cell's size, mostly for the ions' polarisation beyond it. The motion and its forces are only those within the cell. By the forces that set off that motion, the phonons' mean energy is 33 meV, and so the Huang–Rhys factor is 9.9. That makes the band 0.25 eV wide at half its height in the cold, and 0.33 eV at 300 K. The two states' parabolas cross 0.99 eV up, which is the classical barrier to capture without light. Any error in DD-RSH-CAM's gap passes into these energies. This capture is at the level (−1/−2), 0.76 eV above the valence-band top and 1.47 eV below the conduction-band bottom. That isn't among the levels above, since the state at a charge of −1 misses being stable by 0.46 eV where it comes nearest. In that state, with one unpaired electron and 56% of the atoms' spin on two As, it has 4 Al at 1.90 to 1.96 Å."]}, "run_times": ["HSE06 single point, with a search for lower states, in our DFT code, 2 runs (54 to 55 atoms): 197 to 406 s each on 8 vCPUs (AMD EPYC, Intel Xeon).", "HSE06 relaxation, with a search for lower states, in our DFT code, 4 runs (54 to 55 atoms): 158 to 1,149 s each on 8 vCPUs (Intel Xeon).", "HSE06 band edges of the host in our DFT code (2 atoms): 30 s on 16 vCPUs (Intel Xeon).", "DD-RSH-CAM single point, with a search for lower states, in our DFT code, 2 runs (54 to 55 atoms): 163 to 448 s each on 8 vCPUs (AMD EPYC).", "DD-RSH-CAM relaxation, with a search for lower states, in our DFT code, 4 runs (54 to 55 atoms): 202 to 1,247 s each on 8 vCPUs (AMD EPYC, Intel Xeon).", "DD-RSH-CAM band edges of the host in our DFT code (2 atoms): 32 s on 16 vCPUs (Intel Xeon).", "HSE06 single point of a reference in our DFT code (2 atoms): 10 s on 8 vCPUs (AMD EPYC).", "r²SCAN single point, with a search for lower states, in our DFT code, 3 runs (54 to 55 atoms): 44 to 74 s each on 8 vCPUs (AMD EPYC, Intel Xeon).", "r²SCAN single point of a reference in our DFT code (2 atoms): 9 s on 8 vCPUs (AMD EPYC)."]}